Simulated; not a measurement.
{"formula": "Ca7CuPt2O12", "space_group": "C2", "property": "surface energy and band edges", "of": {"face": "(1 1 0)", "terminations": ["O, with Ca at 0.34 Å beneath it as cut", "Ca, with O at 0.11 Å and O at 0.33 Å beneath it as cut"]}, "method": {"name": "r²SCAN on a slab", "program": "dft"}, "notes": ["Those differ slightly, which adds to the error of any difference between the runs, and can by itself fail a check.", "The cut breaks 23.6 Ca–O (2.27 to 2.71 Å), 2.4 Cu–O (1.98 Å) and 2.4 Pt–O (2.02 Å) bonds per nm², besides 2.4 Cu–O (2.88 Å) contacts, for the two new faces together.", "The slab's two sides differ, so its energy and stress are their means, and any pair of numbers is in the order of the terminations.", "The slab is bare and stoichiometric. A learned potential (PET-OMat) chose its cut.", "The values leave out spin–orbit coupling.", "The remaining notes are on the crystal's structure and ground state.", "r²SCAN binds monovalent Cu in oxides too weakly against divalent Cu and the metal, by about 0.1 eV for each Cu atom in our test against measurement. So it makes Cu₂O unstable against CuO and Cu, though the real one is stable.", "r²SCAN can choose the wrong magnetic order, or give one to a crystal that really has none."], "caution": "Some of these results are doubtful; see the notes after them.", "structure": {"cell": {"a": 9.145, "b": 9.311, "c": 6.487, "beta": 91.1}, "sites": [["Ca", "2a", 0, 0, 0], ["Ca", "2a", 0, 0.3582, 0], ["Ca", "2b", 0, 0.2104, 0.5], ["Ca", "4c", 0.1808, 0.6836, 0.1341], ["Ca", "4c", 0.1867, 0.5415, 0.6322], ["Cu", "2b", 0, 0.8036, 0.5], ["Pt", "4c", 0.246, 0.8693, 0.75], ["O", "4c", 0.0641, 0.4741, 0.3034], ["O", "4c", 0.0557, 0.7645, 0.793], ["O", "4c", 0.1359, 0.0518, 0.6868], ["O", "4c", 0.1372, 0.1878, 0.1822], ["O", "4c", 0.2131, 0.8038, 0.456], ["O", "4c", 0.2375, 0.4274, 0.9505]], "relaxed_in": "r²SCAN", "starting_structure": "a measured one from the Crystallography Open Database", "slab": {"atoms": 66, "thickness_A": 19.6, "surface_cell": {"a": 6.49, "b": 6.53, "gamma": 89.2}}}, "values": {"mean_surface_energy_J_per_m2": null, "ionisation_energy_eV": null, "electron_affinity_eV": null}, "ground_state": {"method": "r²SCAN", "program": "dft", "energy_above_hull_meV_per_atom": 15, "magnetic_order": "ferromagnetic", "kind_of_order_is_decided_in_this_method": false}, "notes_on_the_results": {"notes": ["As cut, the slab has an electric field inside, from a polar cut or from charge that passes between its sides, and it wasn't relaxed. Another termination of this face needn't have one. Such a field tilts a slab's levels, and makes its energy depend on its thickness. So its figures are unreliable, and none is given as a value.", "The remaining notes are on the crystal's structure and ground state.", "The magnetic order is undecided, since the lowest states are too close to rank with confidence.", "The gap depends on the order: in r²SCAN and on the same k-points, another state, with opposed spins and no net moment, has a gap that is 0.10 eV wider.", "Without a U, the gap in r²SCAN of a compound with moments on an open d shell can be several times too narrow."], "on_the_method": {"known_error": "None applies, since it gives no value."}}, "run_times": {"this_property": ["The learned potential PET-OMat, first guess at the structure, which DFT may not use (22 atoms): 16 s on 4 vCPUs (AMD EPYC).", "The learned potential PET-OMat, screening and relaxations of candidate slabs, 6 runs (at most 96 atoms): from 72 s (1 face) to 10 min (14 faces) on 16 vCPUs, summing to 19 min.", "r²SCAN single point, with its SCF unconverged (110 atoms, 12 k-points, spin-polarised, cell with vacuum): 55 min on 16 vCPUs (AMD EPYC).", "r²SCAN single point, 2 runs (110 atoms, spin-polarised, cell with vacuum): 77 min (12 k-points) and 81 min (54 k-points) on 32 vCPUs.", "r²SCAN single point (66 atoms, 81 k-points, spin-polarised, cell with vacuum): 86 min on 16 vCPUs (AMD EPYC).", "r²SCAN single point, 29 runs (spin-polarised): from 19 s (22 atoms, 72 k-points) to 18 min (110 atoms, 54 k-points, cell with vacuum) on 16 vCPUs (AMD EPYC), summing to 1.9 h.", "r²SCAN single point, 6 runs (spin-polarised, cell with vacuum): from 7.9 min (66 atoms, 81 k-points) to 22 min (132 atoms, 36 k-points) on 32 vCPUs (AMD EPYC), summing to 97 min.", "r²SCAN relaxation in a fixed cell, 6 runs (spin-polarised, cell with vacuum): from 89 s (44 atoms, 9 k-points, 6 steps) to 17 min (88 atoms, 18 k-points, 5 steps) on 16 vCPUs (AMD EPYC), summing to 41 min.", "r²SCAN relaxation in a fixed cell (132 atoms, 18 k-points, spin-polarised, cell with vacuum, 6 steps): 23 min on 32 vCPUs (AMD EPYC).", "r²SCAN single point with band energies, 2 runs (spin-polarised, cell with vacuum): 6.2 min (66 atoms, 25 k-points, bands at 20 k-points) and 13 min (110 atoms, 20 k-points, bands at 17 k-points) on 16 vCPUs (AMD EPYC).", "r²SCAN single point with band energies (22 atoms, 32 k-points, bands at 1 k-point, spin-polarised): 41 s on 4 vCPUs (AMD EPYC).", "r²SCAN single point with band energies (132 atoms, 36 k-points, bands at 17 k-points, spin-polarised, cell with vacuum): 28 min on 32 vCPUs (AMD EPYC).", "HSE06 single point (22 atoms, 32 k-points, spin-polarised): 68 s on 16 vCPUs (AMD EPYC).", "HSE06 single point (44 atoms, 9 k-points, spin-polarised, cell with vacuum): 75 min on 16 vCPUs (AMD EPYC).", "HSE06 single point (88 atoms, 8 k-points, spin-polarised, cell with vacuum): 4.4 h on 32 vCPUs (Intel Xeon).", "HSE06 single point, unfinished (66 atoms, 6 k-points, spin-polarised, cell with vacuum): 5.0 h on 16 vCPUs (AMD EPYC).", "Together these used 495 vCPU-hours.", "These runs were for 9 cuts of its faces together."]}}